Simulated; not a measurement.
{"formula": "La2Pd4Al3Ge", "space_group": "P-4m2", "property": "plasma frequency and Fermi velocity", "method": {"name": "r²SCAN", "program": "The DFT code and BoltzTraP2 26.3.1", "known_error": "In our tests on 28 metals, its plasma frequencies missed the measured ones by 13% in the median and were mostly too high, most of all in the magnets Fe and FeSn, at 1.7 and 2.6 times the measured."}, "notes": ["BoltzTraP2 interpolated the bands from 270 irreducible k-points. The sums over the Fermi surface are at 300 K, without spin–orbit coupling. The plasma frequency is Drude's, unscreened. All electrons are taken to have one mean free path λ, which isn't calculated. Correlations that make electrons heavier are left out."], "structure": {"cell": {"a": 4.417, "c": 10.071}, "sites": [["La", "2g", 0, 0.5, 0.2534], ["Pd", "1a", 0, 0, 0], ["Pd", "1b", 0.5, 0.5, 0], ["Pd", "2g", 0, 0.5, 0.6284], ["Al", "1c", 0.5, 0.5, 0.5], ["Al", "2g", 0, 0.5, 0.8794], ["Ge", "1d", 0, 0, 0.5]], "relaxed_in": "r²SCAN", "starting_structure": "a calculated one from the Alexandria database"}, "values": {"plasma_frequency_eV": 4.06, "rms_fermi_velocity_1e5_m_per_s": 4.45, "resistivity_times_mean_free_path_1e-16_ohm_m2": 14.3, "lowest_plasma_frequency_eV": 2.78, "highest_plasma_frequency_eV": 4.56, "resistivity_times_mean_free_path_along_best_axis_1e-16_ohm_m2": 11.1, "resistivity_times_mean_free_path_along_worst_axis_1e-16_ohm_m2": 33.4}, "ground_state": {"method": "r²SCAN", "program": "dft", "energy_above_hull_meV_per_atom": 52, "magnetic_order": "none"}, "notes_on_the_results": {"notes": ["The plasma frequency is 4.56 eV in the ab plane and 2.78 along c, with a root mean square of 4.06. On their own k-mesh, these sums have 0.63 states per eV and atom at the Fermi level.", "The resistivity times λ is 11.1 × 10⁻¹⁶ Ω m² in the ab plane and 33.4 along c, with a harmonic mean of 14.3."]}, "run_times": {"this_property": ["r²SCAN single point with band energies (10 atoms, 256 k-points, bands at 50 k-points): 20 s on 4 vCPUs (AMD EPYC).", "r²SCAN single point with band energies, 4 runs (10 atoms, 256 k-points): from 14 s (bands at 115 k-points) to 30 s (bands at 320 k-points) on 16 vCPUs (AMD EPYC), summing to 86 s.", "BoltzTraP2, band interpolation and Boltzmann transport, 3 runs (10 atoms, 8 bands): from 4 s (50 irreducible k-points) to 5 s (270 irreducible k-points) on 4 vCPUs (Intel Xeon), summing to 13 s.", "Together these used 25 vCPU-minutes."]}}